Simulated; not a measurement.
{"material": "amorphous Sn₆₄Ga₂₇Zn₉ oxide", "nominal_atomic_percent": {"Ga": 9.73, "O": 63.96, "Sn": 23.06, "Zn": 3.24}, "how_its_cells_were_made": "The learned potential PET-MAD-S 1.6 cooled 6 melts of about 101 atoms (starting temperature 3300 to 3800 K) at 73 to 84 K/ps, with its pressure corrected to DFT's, to 45% of their starting temperature, and then to 300 K in a few ps. VASP, in r²SCAN+rVV10 without spin, then relaxed each glass's atoms and volume at 0 K. Springs kept the hot anions from pairing. So fast a quench leaves more disorder than a real glass has, and the composition may really crystallise or unmix.", "cell": "Number 2 of 6. One cell's values scatter about the glass's.", "atoms_in_the_cell": {"Ga": 10, "O": 64, "Sn": 23, "Zn": 3}, "structure": {"method": "A learned potential's quench, last relaxed in r²SCAN+rVV10 by our DFT code.", "cubic_cell_side_angstrom": 10.657, "positions_angstrom": {"Ga": [[4.15, 4.69, 0.65], [2.87, 9.58, 1.08], [0.07, 2.82, 7.2], [4.92, 10.57, 6.24], [3.13, 1.44, 8.57], [9.38, 9.37, 8.31], [6.22, 3.24, 3.8], [0.32, 0.24, 2.35], [7.12, 3.16, 10.02], [7.47, 0.88, 6.37]], "O": [[5.14, 4.71, 3.6], [2.75, 5.06, 10.16], [9.62, 0.73, 1.11], [2.08, 5.4, 6.36], [1.07, 7.1, 8.26], [6.77, 1.42, 0.12], [6.78, 6.06, 9.71], [9.13, 1.59, 6.13], [3.51, 3.2, 1.55], [7.57, 10.2, 2.46], [0.17, 9.47, 7.03], [4.68, 6.42, 1.04], [10.27, 5.61, 0.44], [8.08, 9.83, 7.08], [4.34, 10.6, 1.71], [3.91, 3.06, 8.26], [1.27, 3.72, 8.36], [8.61, 3.73, 0.27], [2.37, 3.45, 4.25], [4.18, 6.98, 4.66], [9.09, 9.16, 4.8], [4.14, 10.0, 4.52], [9.09, 6.82, 6.42], [3.68, 10.46, 7.72], [10.62, 9.06, 2.6], [10.39, 3.83, 2.85], [7.19, 7.55, 4.11], [4.15, 1.7, 5.78], [3.24, 8.93, 9.95], [6.79, 2.83, 5.49], [8.91, 0.09, 9.42], [0.98, 1.63, 6.1], [7.96, 3.74, 3.34], [6.04, 1.14, 7.5], [2.65, 8.41, 2.6], [0.29, 9.25, 9.53], [7.03, 3.81, 8.26], [6.67, 6.54, 6.74], [1.45, 0.01, 0.83], [4.01, 6.54, 8.51], [2.89, 8.24, 6.62], [5.58, 3.62, 0.25], [1.58, 10.25, 4.75], [9.77, 5.21, 8.45], [9.94, 1.06, 3.8], [5.68, 1.74, 2.89], [6.55, 10.59, 5.04], [1.09, 7.26, 4.64], [9.68, 6.58, 2.87], [8.83, 7.69, 8.93], [7.16, 6.03, 1.86], [0.85, 2.76, 0.44], [6.38, 9.26, 10.21], [4.07, 1.0, 10.05], [10.16, 4.11, 5.9], [9.9, 2.32, 8.82], [5.62, 8.8, 6.64], [1.37, 7.51, 0.56], [1.74, 1.44, 2.88], [1.5, 0.66, 8.66], [5.66, 8.37, 2.22], [4.53, 4.83, 6.5], [8.46, 8.32, 0.88], [2.11, 5.43, 2.44]], "Sn": [[7.91, 10.43, 0.45], [6.58, 7.44, 0.42], [7.93, 5.87, 8.13], [10.47, 3.95, 9.89], [5.59, 6.59, 3.13], [5.69, 10.27, 3.2], [1.92, 9.21, 8.2], [8.88, 4.95, 1.9], [10.53, 7.27, 9.93], [1.0, 7.1, 2.51], [7.57, 8.28, 5.93], [4.68, 7.03, 6.73], [8.72, 8.45, 2.93], [0.32, 6.26, 6.39], [2.69, 8.56, 4.63], [4.88, 1.8, 0.99], [2.48, 1.52, 4.75], [5.51, 3.09, 7.0], [2.92, 4.85, 8.13], [10.37, 10.62, 5.47], [1.66, 3.44, 2.29], [0.13, 0.83, 10.12], [9.47, 2.93, 4.43]], "Zn": [[4.89, 10.01, 9.34], [3.14, 7.0, 10.35], [3.35, 4.97, 4.74]]}}, "density": {"method": "The volume that VASP's r²SCAN+rVV10 gave after the learned potential's quench.", "known_error": "It was 4% from the measured density (root mean square) in 45 oxide glasses and dense films.", "g_per_cm3": 6.38}, "thermal_conductivity": {"method": "Calculated by the harmonic theory of Allen and Feldman, in r²SCAN+rVV10 without spin, by our plane-wave PAW DFT code. That relaxed the cell's atoms again at its volume, to 0.003 eV/Å, and found its force constants by perturbation theory, at 500 eV and Γ. They were interpolated to 4×4×4 wavevectors, with the long-ranged forces of the Born charges. A mode's diffusivity sums its couplings to the others by the heat flux, and we gave that sum's delta function a Gaussian's standard deviation of 1.1 meV, which is four spacings of the lower half of the modes. The modes have Bose–Einstein statistics, and the structure is frozen at every temperature. Anharmonicity, the long free paths of sound waves, any electrons' heat and a film's interfaces are left out.", "known_error": "It usually reads low, and it failed its check on films. For about 55 bulk oxide glasses at room temperature, it gave a median 0.8 of the measured value, and 0.65 to 1.1 for eight in ten. About a quarter of those were measured as diffusivities, which we multiplied by our own heat capacities. For 19 oxide and nitride films the median was 0.8 too, but that range was 0.5 to 1.6, and it predicted the changes between one laboratory's films no better than assuming none. In–Zn and In–Ga–Zn oxides read 0.45 to 0.75, and no oxide of Hf or Zr could be checked. Other temperatures are nearly unchecked, and the cold values can be much lower still, as Si₃N₄'s was at 100 K.", "at_300_k_w_per_m_k": 0.863, "along_x_y_and_z_at_300_k_w_per_m_k": [0.878, 0.858, 0.853], "by_temperature_w_per_m_k": {"100 K": 0.458, "150 K": 0.618, "200 K": 0.729, "250 K": 0.807, "300 K": 0.863, "400 K": 0.932, "500 K": 0.97, "600 K": 0.993}}, "dielectric_response": {"method": "Perturbation theory in r²SCAN+rVV10 by our DFT code, on a shifted 2×2×2 mesh, with the ions' part from the harmonic modes at Γ. One soft mode can dominate that part in a cell.", "known_error": "These weren't themselves checked against measurements. In 356 oxide cells both constants were a median 2% above those of a method in VASP, whose static constant erred by about 25% against measured oxides. That one was 1.6 to 1.8 times too high for five of nine films with much La or Zr, and only 0.4 to 0.6 of the four highest measured constants, those of Nb₂O₅, SrTa₂O₆, LaLuO₃ and a bismuth borate.", "electronic_dielectric_constant": 4.22, "static_dielectric_constant": 16.3, "mean_born_charges_e": {"Ga": 3.08, "O": -2.08, "Sn": 4.14, "Zn": 2.29}}, "run_times": ["r²SCAN+rVV10 relaxation, perturbation theory with a field and Allen–Feldman sums in our DFT code (100 atoms): 529 s on 16 vCPUs (AMD EPYC)."]}